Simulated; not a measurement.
{"series": "Ag in place of Si at the interfaces of CoSi2 (fluorite)", "what_changes": "the other material or the faces that meet", "about": "These values are gathered from the members' own records, and the series may have further members that aren't given here. A pair of members is compared in the methods that have both. The methods disagree on it if two put it in opposite orders, each by more than any stated margin, and it's otherwise too close to tell if one is within that margin. Signs are counted likewise. A percentage is null where the mean size is within the margin. Agreement between methods doesn't show that they're right.", "quantities": [{"quantity": "segregation energy, in eV: the guest's lowest form at the interface less its lowest in the bulk, so negative where it's bound", "methods_and_checks": ["r²SCAN relaxations, from a learned potential's search, with the other methods as single points on those structures, scaled to their own lattices. They're at 0 K, with one guest in a small periodic cell. A guest is kept to its named sort of site, in the bulk too, though it may prefer another. In our tests on 6 cases at interfaces, twice the area moved the lowest segregation energy by 0.04 eV on average (8% of the mean size, and at most 0.11 eV), and the change in the work of separation by 0.07 eV on average (8% of the mean size, and at most 0.18 eV). Harder searches on other potentials found a form over 0.05 eV lower, in the bulk or at the interface, in none of 20 random cases, and on the faces in 4 of 20. None of those tests had a compound wire or SiO2. Too few measurements could be compared to pass or fail our segregation energies at interfaces. Against the only one, a loosely measured enthalpy at Al's interface with Al₂O₃, r²SCAN bound the guest too weakly, by 57% of the measured size."], "members": [{"member": "coincidence interface of Si-terminated CoSi2(111) with β-Si3N4(0001)", "note": "This cell is only 7.5 Å wide, so its energies depend on the coverage. ", "r²SCAN": -0.56, "PBEsol": -0.41, "RPBE": -0.49}, {"member": "coincidence interface of Si-terminated CoSi2(111) with Ta-terminated WC-type TaN(0001)", "r²SCAN": -0.8, "PBEsol": -0.84, "RPBE": -0.83}], "agreement": {"margin": 0.05, "all methods": {"on_each_member's_sign": {"agree": 2, "disagree": 0}, "on_each_pair's_order": {"agree": 1, "disagree": 0}}, "PBEsol against r²SCAN": {"on_each_member's_sign": {"agree": 2, "disagree": 0}, "on_each_pair's_order": {"agree": 1, "disagree": 0}, "mean_difference": 0.055, "mean_absolute_difference_as_percent_of_the_mean_size": 14.0, "mean_absolute_difference_in_changes_between_members_as_percent_of_their_mean_size": 79.2}, "RPBE against r²SCAN": {"on_each_member's_sign": {"agree": 2, "disagree": 0}, "on_each_pair's_order": {"agree": 1, "disagree": 0}, "mean_difference": 0.02, "mean_absolute_difference_as_percent_of_the_mean_size": 7.4, "mean_absolute_difference_in_changes_between_members_as_percent_of_their_mean_size": 41.7}}}, {"quantity": "change in the ideal work of separation, in eV for each guest, when the interface is parted into two free faces, with the guest on the face of the wire", "methods_and_checks": ["r²SCAN relaxations, from a learned potential's search, with the other methods as single points on those structures, scaled to their own lattices. They're at 0 K, with one guest in a small periodic cell. A guest is kept to its named sort of site, in the bulk too, though it may prefer another. In our tests on 6 cases at interfaces, twice the area moved the lowest segregation energy by 0.04 eV on average (8% of the mean size, and at most 0.11 eV), and the change in the work of separation by 0.07 eV on average (8% of the mean size, and at most 0.18 eV). Harder searches on other potentials found a form over 0.05 eV lower, in the bulk or at the interface, in none of 20 random cases, and on the faces in 4 of 20. None of those tests had a compound wire or SiO2. This sort missed its lab check, of the sign of a guest's effect on adhesion. With the guest in the lowest form that counted on either face, r²SCAN (in some cases r²SCAN+rVV10) had the right sign in 12 of 13 cases where it lowers a measured adhesion, and in 6 of 11 where it raises one (3 of 11 before we found values on oxides' faces unsound, and stopped counting them). With the guest kept on the wire's face those were 9 of 13 and 9 of 11. Most of the measurements are loose, and a bare face can be far more reactive than a real one."], "members": [{"member": "coincidence interface of Si-terminated CoSi2(111) with β-Si3N4(0001)", "note": "This cell is only 7.5 Å wide, so its energies depend on the coverage. So its faces are metastable, and the value of a guest that disturbs them is unsure by up to about 0.8 eV. ", "r²SCAN": -0.69, "PBEsol": -0.56, "RPBE": -0.73}, {"member": "coincidence interface of Si-terminated CoSi2(111) with Ta-terminated WC-type TaN(0001)", "note": "The clean CoSi2 parts more easily within itself, so this isn't where the joint would break, and its own atoms may also gain by staying on the other face.", "r²SCAN": -0.53, "PBEsol": -0.19, "RPBE": -0.47}], "agreement": {"margin": 0.05, "all methods": {"on_each_member's_sign": {"agree": 2, "disagree": 0}, "on_each_pair's_order": {"agree": 1, "disagree": 0}}, "PBEsol against r²SCAN": {"on_each_member's_sign": {"agree": 2, "disagree": 0}, "on_each_pair's_order": {"agree": 1, "disagree": 0}, "mean_difference": 0.235, "mean_absolute_difference_as_percent_of_the_mean_size": 38.5, "mean_absolute_difference_in_changes_between_members_as_percent_of_their_mean_size": 131.3}, "RPBE against r²SCAN": {"on_each_member's_sign": {"agree": 2, "disagree": 0}, "on_each_pair's_order": {"agree": 1, "disagree": 0}, "mean_difference": 0.01, "mean_absolute_difference_as_percent_of_the_mean_size": 8.2, "mean_absolute_difference_in_changes_between_members_as_percent_of_their_mean_size": 62.5}}}]}